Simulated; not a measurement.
{"step": "CCCCC* → CCCC* + C*", "face": "Rh(111)", "about": "Part of a survey of atoms and small clusters of C, B, Si and P, some with N or O, which a precursor or co-reactant might leave in the thermal atomic layer deposition of Rh on itself. The slab was cut from the crystal at rev-vdW-DF2's lattice (a = 3.811 Å), and is 6.6 Å thick, with its lowest 50% of atoms held. In rev-vdW-DF2's tests of this slab with Cl, CO and an adatom, a finer k-mesh than the energies' moved an energy of adsorption by up to 0.01 eV (0.6%), a wider cell (where the site was the same) by 0.04 eV (2.1%), and more held layers by 0.06 eV (3.0%), where the percentages are of those energies' mean size. The clean slab has no moment in rev-vdW-DF2, but r²SCAN+rVV10 has a magnetic state that is 3 meV an atom lower, which isn't used.", "method": "Plane-wave PAW DFT in our DFT code. rev-vdW-DF2 made the structures and vibrations, from starts that learned potentials proposed, and r²SCAN+rVV10, optB88-vdW and RPBE are single points on those structures. optB88-vdW is close kin to rev-vdW-DF2, so their agreement shows little, and RPBE has no dispersion, so it binds large fragments too weakly. A star marks what is adsorbed. Each fragment is alone in its cell on a clean face, where a film that grows is crowded and rough. Energies are electronic, with no zero-point energy unless they say so. The slab is Rh64, with its lowest 32 atoms held, in a cell of 1.01 nm² by 22.5 Å, with a dipole correction. Its k-mesh is 2×2 shifted for structures and 3×3 shifted for energies, which are extrapolated from a Gaussian smearing of 0.2 eV. Each energy had a search for lower electronic states. rev-vdW-DF2's also tested for a magnet, and the other methods have spin only where it found one. Wavenumbers are with the slab held still, so by the reduced mass the stretch of a bond to one of its atoms is too low, by up to about half where that atom is much the lighter. Reactants and products are each at their lowest found, and apart, from runs that aren't among those timed here. Atoms count as bonded within 1.22 times the sum of their covalent radii plus 0.1 Å, and hollows of different stacking aren't told apart.", "search": "The learned potential PET-MAD began 18 scans and 40 guesses with the bonds half made, and refined the lowest, which it also tried at 24 other places. Another learned potential climbed from 32 copies of the lowest tops. DFT tried 4 of the lowest paths, and a lower one may exist. Moves between sites and conformers are taken to be faster than the step. One calculator jumped between all these structures, which is the likely cause of any warning on its trajectory's energy.", "known_errors": ["Against 15 barriers of small molecules on Ru, Rh, Ir and NiAl, derived from measurements (three are those of functionals that match molecular beams, one of them RPBE), the mean absolute error was 0.41 eV (46% of the mean size) in rev-vdW-DF2, 0.50 (55%) in r²SCAN+rVV10, 0.35 (39%) in optB88-vdW and 0.16 (18%) in RPBE. On average rev-vdW-DF2 put the 7 from the gas 0.56 eV (77%) too low, the 5 splittings on the surface 0.29 eV (31%) too low and the 3 recombinations 0.28 eV (22%) too high. In rev-vdW-DF2, 29 differences between them of over 0.2 eV (0.87 on average) were 58% off, and 86% had the right sign. So rev-vdW-DF2 missed our pass mark (0.2 eV and 25%, with differences under 50% off and 85% right in sign). RPBE met it. Trends between faces are barely tested. No measured case had a halogen, a precursor or a large ligand, or was on Mo or a silicide.", "No measured case had B, Si, P, a bare cluster or a C–C scission, and the error in an energy of formation grows with each atom.", "A random 162 steps were searched again on PET-MAD alone, about three times as hard and from another seed. In rev-vdW-DF2 its top was over 0.1 eV lower (about 14% of a typical barrier) in 24, and that much higher in 11. Only 10 of the lower ones were converged saddles that lead to the products, and those were at most 0.5 eV lower.", "As a test of the program alone, VASP made r²SCAN+rVV10 single points on the same structures for 1099 steps of smaller fragments without spin. Its barriers differed from our DFT code's by a mean 0.004 eV (0.6% of their mean size), and by at most 0.03."], "outcome": "The top is a saddle that was converged on DFT's forces, with a negative curvature along its mode. DFT relaxations from its two sides gave the structures before and after it. Those could stop at 0.05 eV/Å, so either may be a shelf and no true minimum.", "top_above_the_reactants_eV": {"rev-vdW-DF2": 1.13, "r²SCAN+rVV10": 1.11, "optB88-vdW": 1.17, "RPBE": 1.14, "range": "0.06 eV, 5% of their mean size (0.06 eV without RPBE)"}, "reaction_energy_eV": {"rev-vdW-DF2": -0.23, "r²SCAN+rVV10": -0.36, "optB88-vdW": -0.19, "RPBE": -0.21, "range": "0.17 eV, 69% of their mean size (0.17 eV without RPBE)", "signs": "agree"}, "rates": {"about": "By transition-state theory, at kT/h over the highest in free energy of the top and the two sides, with no tunnelling, diffusion or count of equivalent paths. Where two fragments meet, a constant is per site, and is to be multiplied by both coverages. The adsorbate's atoms vibrate harmonically on a rigid slab, with imaginary modes and those under 50 cm⁻¹ raised to that, which understates the entropy of what is loosely bound.", "°C": [200, 300, 400], "forward": {"rev-vdW-DF2_zero_point_change_to_the_top_eV": -0.04, "rev-vdW-DF2_prefactor_over_the_top_at_300_°C_per_s": "3.3e+12", "log10_rate_constant_per_s": {"rev-vdW-DF2": [0.9, 2.9, 4.4], "r²SCAN+rVV10": [1.1, 3.1, 4.5], "optB88-vdW": [0.4, 2.6, 4.1], "RPBE": [0.7, 2.8, 4.3], "range": [0.7, 0.5, 0.4], "range_without_RPBE": [0.7, 0.5, 0.4]}}, "backward": {"rev-vdW-DF2_zero_point_change_to_the_top_eV": -0.03, "rev-vdW-DF2_prefactor_over_the_top_at_300_°C_per_s": "8.1e+12", "log10_rate_constant_per_s": {"rev-vdW-DF2": [-1.3, 1.2, 3.0], "r²SCAN+rVV10": [-2.5, 0.2, 2.2], "optB88-vdW": [-1.3, 1.2, 3.0], "RPBE": [-1.2, 1.3, 3.0], "range": [1.3, 1.1, 0.8], "range_without_RPBE": [1.2, 1.0, 0.8]}}}, "in_rev-vdW-DF2": {"apart": {"CCCCC*": "C to 3 Rh (×2); C to 1 Rh (×3)", "C*": "C to 3 Rh", "CCCC*": "C to 3 Rh (×2); C to 1 Rh (×2)"}, "along_the_path": {"before": {"eV_against_the_top_on_the_structures_mesh": -0.74, "parting_C4–C5_Å": 1.44, "bonded": "C to 3 Rh (×2); C to 2 Rh (×3)"}, "top": {"eV_against_the_top_on_the_structures_mesh": 0.0, "parting_C4–C5_Å": 2.07, "bonded": "C to 3 Rh (×2); C to 2 Rh (×3)"}, "after": {"eV_against_the_top_on_the_structures_mesh": -1.0, "parting_C4–C5_Å": 3.03, "bonded": "C to 3 Rh (×3); C to 1 Rh; C to 2 Rh"}}, "at_the_top": {"bonds_to_the_slab_Å": {"C1–Rh(s)": [1.89, 2.08, 2.33], "C2–Rh(s)": [2.2, 2.24], "C3–Rh(s)": [2.15, 2.18], "C4–Rh(s)": [1.99, 2.21], "C5–Rh(s)": [1.89, 1.93, 1.98]}, "own_bonds_Å": {"C1–C2": 1.35, "C2–C3": 1.36, "C3–C4": 1.36}, "bader_charge_e": -1.07, "bader_charges_e": {"C1": -0.21, "C2": -0.18, "C3": -0.26, "C4": -0.07, "C5": -0.35}, "work_function_eV": {"clean": 5.43, "with_it": 5.47}, "d_band_centre_of_the_bonded_atoms_when_clean_eV": -1.77, "largest_move_of_a_slab_atom_Å": 0.18, "wavenumbers_cm-1": "352i 160 219 287 301 342 370 392 458 473 476 554 856 1372 1626", "structure_Å": "C1 0.00 0.00 1.41; C2 -0.19 -1.27 1.81; C3 -1.00 -2.37 1.71; C4 -1.65 -3.56 1.66; C5 -0.32 -5.05 1.13; Rh(s) -1.62 -1.05 0.10; Rh(s) -0.22 1.34 0.09; Rh(s) 1.22 -1.10 0.13; Rh(s) -0.18 -3.41 0.02; Rh(s) -2.96 -3.47 0.16; Rh(s) -1.65 -5.85 0.05; Rh(s) 1.15 -5.78 0.11"}}, "run_times": ["a search for a fragment's poses with the learned potential PET-MAD (69 atoms): 629 s on 16 vCPUs (Intel Xeon).", "a search for a step's saddles with the learned potential PET-MAD (69 atoms): 1,255 s on 16 vCPUs (AMD EPYC).", "rev-vdW-DF2 search for a saddle and its ends in our DFT code, with the learned potential PET-MAD choosing the steps, 2 runs (69 atoms): 658 to 896 s each on 16 vCPUs (AMD EPYC, Intel Xeon).", "rev-vdW-DF2 relaxation of a slab in our DFT code (64 atoms): 27 s on 16 vCPUs (AMD EPYC).", "rev-vdW-DF2 single point on a slab in our DFT code, with a search for lower electronic states, 3 runs (64 to 69 atoms): 21 to 563 s each on 16 vCPUs (AMD EPYC, Intel Xeon).", "r²SCAN+rVV10 single point on a slab in our DFT code, with a search for lower electronic states, 2 runs (64 to 69 atoms): 103 to 302 s each on 16 vCPUs (AMD EPYC).", "optB88-vdW single point on a slab in our DFT code, with a search for lower electronic states, 2 runs (64 to 69 atoms): 43 to 69 s each on 16 vCPUs (AMD EPYC).", "RPBE single point on a slab in our DFT code, with a search for lower electronic states, 2 runs (64 to 69 atoms): 26 to 36 s each on 16 vCPUs (AMD EPYC).", "searches for saddles and their ends with a learned potential, and not DFT (69 atoms): 11 s on one shared H100.", "rev-vdW-DF2 force constants of an adsorbate by finite differences in our DFT code (69 atoms): 541 s on 16 vCPUs (AMD EPYC)."]}